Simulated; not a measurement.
{"formula": "Ca4Ir", "space_group": "I4_1/amd", "property": "Mössbauer parameters", "of": {"nucleus": "193Ir"}, "method": {"name": "r²SCAN", "program": "dft", "known_error": "These runs use's own PAW data, which differ from the ground state's."}, "notes": ["Spin–orbit coupling is left out, which can move the gradients at and beside Ir. In our tests it moved some heavy elements' by next to nothing, and Bi's in Bi₂Se₃ by over half."], "values": {"sites": {"Ir": {"isomer_shift_mm_per_s": 2.48, "quadrupole_splitting_mm_per_s": -1.7, "Vzz_1e21_V_per_m2": -11.0, "asymmetry": 0, "Vzz_axis": "along c"}}}, "structure": {"origin_choice": 2, "cell": {"a": 9.048, "c": 8.205}, "sites": [["Ca", "16h", 0, 0.0531, 0.1914], ["Ir", "4a", 0, 0.75, 0.125]], "relaxed_in": "r²SCAN", "starting_structure": "a calculated one, made by putting other elements into a structure from the Materials Project or the Crystallography Open Database and relaxing it with the learned potential PET-OMat"}, "ground_state": {"method": "r²SCAN", "program": "dft", "energy_above_hull_meV_per_atom": 0, "magnetic_order": null}, "notes_on_the_results": {"notes": ["The parameters are for atoms at rest. Velocities are for the γ ray of 73 keV. The splitting has the sign of eQVzz, for the ground level's tabulated quadrupole moment Q of +751 mb (Stone, IAEA, INDC(NDS)-0833, 2021).", "By Löwdin's projections in the DFT code, Ir's d orbitals hold 8.43 electrons, and dxy + dx²−y² − (dxz + dyz)/2 − dz² is −0.03, with z along the axis of Vzz. These counts move charge from anions to cations, so they compare only between sites with like neighbours, and to about 0.03 electron. A positive imbalance makes Vzz more positive, but uneven p orbitals, which aren't counted, often outweigh it.", "The isomer shift is against Ir metal, from the density at the nucleus by a straight line that is fitted to the measured shifts of 7 sites. So few sites make the known error itself unsure, and five of them are complex ions, which we calculated in salts of our own choice."]}, "run_times": {"this_property": ["r²SCAN single point with electric field gradients (10 atoms, 1,215 k-points): 2.1 min on 4 vCPUs (Intel Xeon).", "r²SCAN single point with electric field gradients on a coarser k-mesh as a check (10 atoms, 576 k-points): 51 s on 4 vCPUs (Intel Xeon).", "r²SCAN single point (10 atoms, 256 k-points): 20 s on 4 vCPUs (Intel Xeon).", "Together these used 13 vCPU-minutes."]}}